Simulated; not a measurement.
{"formula": "MgCuAgGa", "space_group": "F-43m", "property": "orbital make-up of the electronic states", "method": {"name": "r²SCAN, with Löwdin's projections of the states", "program": "our DFT code", "known_error": "In our tests on 61 crystals, our DFT code and VASP agreed within 0.05 eV on a centre and 1 point on a share nine times in ten, but another choice of orbitals often changes a share by 10 to 60% of itself, and typically moves a centre by 0.1 eV, or by 0.3 for an early metal's d and 0.7 for a metal's p."}, "notes": ["Our DFT code projects the states on free atoms' orbitals, made orthogonal by Löwdin's method, and our own script averages over energy, so counts and shares are approximate.", "A shell's centre is the mean energy of the middle 80% of its filled states, over all its element's atoms, and its marks are the means around their 10% and 90% points. Its count includes its share of the bonds, so a formally empty shell has one too.", "Energies are from the Fermi level, and states are counted down to −12 eV, or −17 for Ga 4s and Ga 4p. A shell may have gaps between its marks, so its centre is a mean and needn't be a level. Weight in a distant band can pull a mark far out, and the centre too.", "Densities of states are of both spins, and are converged to about 5%, except beside narrow peaks and in dips. Those at the Fermi level are averaged over about 0.1 eV, so beside a steep edge they take in its tail.", "The rest of the states lies in shells that aren't named, such as most elements' outer s, or in no orbital, as between the atoms. Most metals' empty p shells aren't projected on, so their neighbours' counts and shares take in part of that weight."], "values": {"filled_shells": {"Cu 3d": {"electrons_per_atom": 9.8, "centre_eV": -3.41, "lower_mark_eV": -4.1, "upper_mark_eV": -2.7}, "Ag 4d": {"electrons_per_atom": 9.8, "centre_eV": -5.94, "lower_mark_eV": -6.6, "upper_mark_eV": -4.6}, "Ga 4s": {"electrons_per_atom": 1.5, "centre_eV": -6.95, "lower_mark_eV": -9.2, "upper_mark_eV": -1.8}, "Ga 4p": {"electrons_per_atom": 3.2, "centre_eV": -3.36, "lower_mark_eV": -6.7, "upper_mark_eV": -0.7}}, "states_at_the_fermi_level_per_eV_per_atom": 0.2, "mean_states_per_eV_per_atom_in_ranges_from_the_fermi_level": {"−1.5 to 0 eV": 0.27, "−0.3 to 0 eV": 0.22, "0 to 0.3 eV": 0.2, "0 to 1.5 eV": 0.21}, "shares_at_the_fermi_level_percent": {"Ga 4p": 52, "Ga 4s": 7, "Cu 3d": 7, "Ag 4d": 5, "the rest": 28}, "states_at_the_fermi_level_per_eV_per_atom_of_its_element": {"Cu 3d": 0.059, "Ag 4d": 0.04, "Ga 4s": 0.06, "Ga 4p": 0.42}}, "structure": {"cell": {"a": 6.272}, "sites": [["Mg", "4a", 0, 0, 0], ["Cu", "4c", 0.25, 0.25, 0.25], ["Ag", "4d", 0.75, 0.75, 0.75], ["Ga", "4b", 0.5, 0.5, 0.5]], "relaxed_in": "r²SCAN", "starting_structure": "a calculated one from the Open Quantum Materials Database"}, "ground_state": {"method": "r²SCAN", "program": "our DFT code", "energy_above_hull_meV_per_atom": 89, "magnetic_order": "none"}, "notes_on_the_results": {"notes": ["Within 1.5 eV of the Fermi level the density of states, per eV and atom and averaged over about 0.1 eV, is highest (0.33) at the lower end of that range. Within 1.5 eV of the Fermi level it is lowest (0.17) at +0.50 eV."]}, "run_times": {"this_property": ["Our DFT code, r²SCAN single point with density of states (4 atoms, 10×10×10 k-mesh, 18×18×18 k-mesh for the density of states): 23 s on 4 vCPUs (AMD EPYC)."]}}